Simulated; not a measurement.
{"formula": "Y2Cu2O5", "space_group": "C2/m", "property": "phonon spectrum", "method": {"name": "harmonic phonons by finite displacements in r²SCAN", "program": "The DFT code for the forces and phonopy 4.13 for the interpolation, with our own scripts for the force constants and sums", "known_error": "In our tests of r²SCAN on magnetic insulators, mostly with a U, the highest optical frequency at Γ, without any longitudinal shift, was typically 1% from the measured one and at worst 35% (17 crystals), and the entropy, which lacks the spins' part, up to 22% too low (4)."}, "notes": ["The force constants are from frozen waves at 8 distinct wavevectors, on a superlattice that is at least 7 Å across.", "Its magnetic state has less symmetry than its space group, as has any distortion that comes with it, which can split modes, and where it makes two kinds of one named point, the softer is listed.", "The LO–TO splitting is from Born charges and ε∞ found by perturbation theory with PBEsol+U, on the crystal as relaxed in PBEsol+U, with a U of 7 eV on Cu, so the longitudinal modes and the highest frequency are less sure than the rest.", "The optical frequencies at Γ are without the shift of the longitudinal modes.", "On a superlattice under 10 Å across the displacements may be off by 5% or more, since it has few of the long waves on which they rest.", "The sums over the modes are given whether or not the crystal survives to each temperature, and leave out anharmonicity, thermal expansion and the spins' part.", "An instability between the calculated wavevectors could be missed, as could a weak one to a uniform strain.", "The Debye temperature is that of a Debye spectrum with the same mean frequency, and can lie far from the usual one, which rests on the sound waves.", "The dispersion's lines are in the reciprocal axes of the conventional cell, and run from Γ up to the wave that doubles the primitive cell. A point with * is interpolated, which is least sure for the lowest branches, and can make a real mode imaginary. At ζ = 0 the longitudinal modes have their shift for that direction. On a superlattice under 10 Å across, a low mode with * can be off by half or more, as one was in our test of HfVGe. The moments make some equivalent directions unlike. Each line is only one of those, and its indices don't say which.", "Wavevectors q are in the reciprocal axes of the conventional cell.", "The remaining notes are on the crystal's structure and ground state.", "r²SCAN can choose the wrong magnetic order, or give one to a crystal that really has none."], "caution": "The crystal's structure or ground state is in some doubt; see the notes after the results.", "structure": {"cell": {"a": 12.34, "b": 3.894, "c": 4.89, "beta": 111.68}, "sites": [["Y", "4i", 0.3816, 0, 0.0977], ["Cu", "4i", 0.1033, 0, 0.3983], ["O", "2a", 0, 0, 0], ["O", "4i", 0.1903, 0, 0.8042], ["O", "4i", 0.4096, 0, 0.6245]], "relaxed_in": "r²SCAN", "starting_structure": "a calculated one from the Alexandria database"}, "values": {"has_imaginary_modes": false, "highest_frequency_cm-1": 695, "optical_frequencies_at_gamma_cm-1": [101, 132, 143, 156, 157, 188, 192, 217, 225, 258, 274, 309, 323, 358, 366, 392, 400, 444, 449, 525, 542, 563, 613, 641], "highest_longitudinal_frequency_at_gamma_cm-1": 695, "frequencies_at_zone_boundary_cm-1": {"q = (1/2, 1/2, 0)": [55, 101, 114, 129, 141, 142, 157, 197, 201, 228, 243, 262, 274, 280, 289, 309, 321, 359, 369, 414, 434, 438, 482, 507, 594, 598, 648], "q = (1, 0, 0)": [60, 86, 89, 106, 121, 152, 154, 165, 173, 183, 190, 199, 250, 310, 311, 344, 364, 391, 397, 410, 440, 454, 538, 564, 587, 618, 661], "q = (1/2, 1/2, 1/2)": [65, 115, 117, 135, 142, 144, 163, 191, 193, 220, 231, 273, 284, 295, 303, 314, 333, 377, 383, 394, 438, 446, 490, 503, 602, 602, 643], "q = (0, 0, 1/2)": [65, 92, 123, 131, 139, 142, 146, 148, 190, 194, 212, 243, 266, 290, 299, 333, 364, 391, 400, 425, 451, 471, 548, 550, 559, 634, 643], "q = (1, 0, 1/2)": [93, 102, 108, 120, 124, 138, 151, 157, 190, 198, 203, 230, 244, 276, 306, 355, 388, 396, 396, 428, 452, 481, 549, 559, 559, 606, 648]}, "dispersion_cm-1": {"(ζ, 0, 0)": {"ζ = 0": [0, 0, 0, 101, 132, 148, 156, 157, 192, 195, 217, 229, 258, 309, 315, 323, 366, 392, 400, 408, 446, 449, 542, 563, 574, 613, 672], "ζ = 1/2*": [46, 47, 82, 105, 118, 150, 155, 162, 180, 191, 197, 219, 253, 310, 313, 338, 365, 387, 399, 410, 444, 452, 540, 564, 582, 614, 668], "ζ = 1": [60, 86, 89, 106, 121, 152, 154, 165, 173, 183, 190, 199, 250, 310, 311, 344, 364, 391, 397, 410, 440, 454, 538, 564, 587, 618, 661]}, "(0, ζ, 0)": {"ζ = 0": [0, 0, 0, 101, 132, 143, 156, 183, 188, 192, 217, 225, 258, 274, 323, 336, 358, 366, 392, 444, 446, 449, 525, 542, 609, 613, 641], "ζ = 1/2*": [59, 70, 125, 140, 140, 150, 164, 180, 205, 226, 244, 264, 271, 283, 293, 309, 318, 355, 373, 411, 430, 449, 476, 508, 591, 600, 648], "ζ = 1": [60, 86, 89, 106, 121, 152, 154, 165, 173, 183, 190, 199, 250, 310, 311, 344, 364, 391, 397, 410, 440, 454, 538, 564, 587, 618, 661]}, "(0, 0, ζ)": {"ζ = 0": [0, 0, 0, 101, 132, 143, 156, 157, 192, 207, 217, 257, 258, 278, 309, 323, 366, 386, 392, 400, 448, 449, 542, 563, 563, 613, 690], "ζ = 1/4*": [44, 82, 109, 113, 121, 139, 160, 162, 174, 189, 214, 252, 268, 283, 305, 329, 363, 387, 399, 406, 452, 461, 543, 562, 572, 601, 676], "ζ = 1/2": [65, 92, 123, 131, 139, 142, 146, 148, 190, 194, 212, 243, 266, 290, 299, 333, 364, 391, 400, 425, 451, 471, 548, 550, 559, 634, 643]}}, "density_of_states": {"bin_width_cm-1": 40, "percent_of_modes": [0, 4, 6, 14, 9, 8, 8, 7, 6, 7, 5, 6, 4, 3, 4, 4, 4, 0]}, "mean_frequency_cm-1": 309, "mean_frequency_by_element_cm-1": {"Y": 172, "Cu": 226, "O": 398}, "debye_temperature_of_the_mean_frequency_K": 594, "widest_gap_cm-1": 7, "branch_groups": [{"branches": 26, "range_cm-1": [0, 634], "kinetic_energy_percent": {"O": 54, "Y": 23, "Cu": 23}}, {"branches": 1, "range_cm-1": [641, 695], "kinetic_energy_percent": {"O": 89, "Cu": 10}}], "zero_point_energy_meV_per_atom": 57.5, "vibrational_free_energy_meV_per_atom": {"50 K": 57, "100 K": 56, "200 K": 45, "298 K": 26, "600 K": -69, "1000 K": -251}, "vibrational_entropy_J_per_K_mol_atoms": {"50 K": 1.5, "100 K": 5.6, "200 K": 14.5, "298 K": 21.9, "600 K": 37.4, "1000 K": 49.7}, "isochoric_heat_capacity_J_per_K_mol_atoms": {"50 K": 3.3, "100 K": 9.1, "200 K": 16.7, "298 K": 20.2, "600 K": 23.6, "1000 K": 24.4}, "isochoric_specific_heat_at_298_K_J_per_g_K": 0.473, "mean_on_site_force_constant_N_per_m": {"Y": 189, "Cu": 251, "O": 171}, "rms_displacement_along_one_axis_at_298_K_Å": {"Y": 0.079, "Cu": 0.074, "O": 0.098}, "rms_displacement_along_one_axis_at_0_K_Å": {"Y": 0.037, "Cu": 0.039, "O": 0.059}, "rms_displacement_by_axis_at_298_K_Å": {"Y": {"a": 0.079, "b": 0.082, "c": 0.079}, "Cu": {"a": 0.092, "b": 0.064, "c": 0.073}, "O": {"a": 0.116, "b": 0.089, "c": 0.1}}}, "measured": ["Measured on Y2Cu2O5 (Pna21): heat capacity 184.3 J/(mol K), or 20.48 J/(K·mol of atoms) (powder, 298.15 K, adiabatic calorimetry).", "Measured on Y2Cu2O5 (Pna21): standard entropy 196.5 J/(mol K) (powder, 298.15 K, adiabatic calorimetry)."], "ground_state": {"method": "r²SCAN", "program": "dft", "energy_above_hull_meV_per_atom": 61, "magnetic_order": "antiferromagnetic"}, "notes_on_the_results": {"notes": ["The zone's boundary is listed only where a wave doubles the cell. The softest mode there has 91% of its kinetic energy on O. O moves furthest.", "The forces are those of its calculated antiferromagnetic order at 0 K.", "The remaining notes are on the crystal's structure and ground state.", "Another structure of this formula, a measured one (COD 1539599) in space group Pna2_1, lies 30 meV per atom below the crystal.", "Without a U, the gap in r²SCAN of a compound with moments on an open d shell can be several times too narrow."]}, "run_times": {"this_property": ["r²SCAN single point, 136 runs (spin-polarised): from 51 s (18 atoms, 336 k-points) to 3.4 min (36 atoms, 168 k-points) on 16 vCPUs, summing to 4.2 h.", "PBEsol+U single point, 4 runs (18 atoms, spin-polarised): from 10 s (24 k-points, light settings) to 21 s (60 k-points) on 4 vCPUs (AMD EPYC), summing to 60 s.", "PBEsol+U single point (18 atoms, 192 k-points, spin-polarised): 16 s on 16 vCPUs (AMD EPYC).", "PBEsol+U search for the lowest filling of the orbitals, 2 runs (18 atoms, 18 k-points, spin-polarised, light settings): 8 to 14 s each on 4 vCPUs (AMD EPYC).", "PBEsol+U relaxation (18 atoms, 60 k-points, spin-polarised, 6 steps): 21 s on 16 vCPUs (AMD EPYC).", "PBEsol+U single point with band energies, 3 runs (18 atoms, 192 k-points, spin-polarised): from 17 s (bands at 15 k-points) to 26 s (bands at 196 k-points) on 16 vCPUs (AMD EPYC), summing to 64 s.", "PBEsol+U DFPT permittivity and Born charges with their ground state (18 atoms, 120 k-points, further k-points of its own for the field's response, spin-polarised): 74 s on 16 vCPUs (AMD EPYC).", "phonopy, phonon spectrum and thermal properties from given force constants (9 atoms): 6 s on 4 vCPUs (AMD EPYC).", "phonopy, phonon density of states from given force constants (9 atoms): 4 s on 4 vCPUs (AMD EPYC).", "phonopy, phonon dispersion from given force constants (9 atoms): 2 s on 4 vCPUs (AMD EPYC).", "Together these used 69 vCPU-hours."]}}